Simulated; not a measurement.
{"formula": "Y2MgIr4Si3", "space_group": "P-4m2", "property": "Bader charges", "method": {"name": "r²SCAN, with Bader's analysis of the density", "program": "our DFT code", "known_error": "In our tests on over 100 crystals, our DFT code's and VASP's mean charges of an element differed by 0.01 e in the median, and by about 0.3 e at most, in perchlorates, where our DFT code's match a calculation with all the electrons."}, "notes": ["Sites are numbered by element in the order of the structure's list, and are given only where an element's atoms differ by 0.05 e or more.", "A Bader charge is not an oxidation state: in a salt it's usually smaller, and in an alloy it also counts how the atoms share the space.", "Our own script averages the atoms' charges, and gives any maximum of the density on a bond between two like atoms of a non-metal or metalloid to those atoms.", "Electrons between the atoms, as in an electride, count as an atom's unless the density has a maximum there.", "The values leave out spin–orbit coupling."], "values": {"mean_charges_e": {"Y": 1.83, "Mg": 1.57, "Ir": -1.98, "Si": 0.89}, "charges_of_unlike_sites_e": {"Ir1": -1.57, "Ir2": -1.61, "Ir3": -2.36, "Si1": 0.24, "Si2": 1.21}, "mean_basin_volumes_Å3": {"Y": 14.5, "Mg": 5.2, "Ir": 25.2, "Si": 11.9}}, "structure": {"cell": {"a": 4.073, "c": 10.282}, "sites": [["Y", "2g", 0, 0.5, 0.2559], ["Mg", "1a", 0, 0, 0], ["Ir", "1c", 0.5, 0.5, 0.5], ["Ir", "1d", 0, 0, 0.5], ["Ir", "2g", 0, 0.5, 0.8542], ["Si", "1b", 0.5, 0.5, 0], ["Si", "2g", 0, 0.5, 0.625]], "relaxed_in": "r²SCAN", "starting_structure": "a calculated one from the Alexandria database"}, "ground_state": {"method": "r²SCAN", "program": "our DFT code", "energy_above_hull_meV_per_atom": 23, "magnetic_order": "none"}, "run_times": {"this_property": ["Our DFT code, r²SCAN single point with Bader charges (10 atoms, 576 k-points): 73 s on 4 vCPUs (AMD EPYC)."]}}